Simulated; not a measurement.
{"formula": "CdZn3S4", "space_group": "P-43m", "property": "point defect", "of": {"defect": "Zn on Cd's site"}, "method": {"name": "r²SCAN supercell at one k-point, searched from several starting structures in PBEsol, corrected for its size, and set against HSE06's band edges", "program": "VASP 6.6.1, with our DFT code for the band edges and the permittivity, and pydefect 0.10.1 for the correction", "known_error": "This sort of defect wasn't checked systematically, but donors' levels deeper than 0.1 eV were 0.4 eV from measured ones on average, and anion vacancies' 0.6 eV; formation energies were 0.5 eV off for Schottky and Frenkel pairs, nearly all in halides, and a like calculation of neutral oxygen vacancies was 0.8 eV off."}, "notes": ["An electron that might trap itself beside it wasn't sought. Only the nearest neighbours are listed, so longer bonds may be left out. HSE06 often makes so wide a gap too narrow, by a few tenths of an eV or, in the widest, by over 2 eV, so levels may lie further from one edge or both than is given, and one just inside the true gap may be missed. The edges' error also passes into the formation energies of charged states, and of those with a shallow or localised carrier.", "The remaining notes are on the crystal's structure and ground state.", "The gap in r²SCAN is typically 20 to 30% too narrow, by our tests."], "caution": "Some of these results are doubtful; see the notes after them.", "values": {"host_band_gap_eV": 2.94, "stable_charges": [0], "transition_levels": [], "formation_energy_with_fermi_level_at_valence_band_top_eV": {"+2": 0.52, "0": -0.14}, "formation_energy_with_fermi_level_in_mid_gap_eV": -0.14, "growth_for_these_energies": {"favours_the_defect": "most", "chemical_potentials_from_elements_at_0_K_eV": {"Zn": -0.34, "Cd": 0.0}, "in_equilibrium_with": ["the phases into which the crystal would decompose, in its place", "solid CdS from the Materials Project", "solid ZnS from the Materials Project"]}}, "structure": {"cell": {"a": 5.511}, "sites": [["Cd", "1a", 0, 0, 0], ["Zn", "3c", 0, 0.5, 0.5], ["S", "4e", 0.2625, 0.2625, 0.2625]], "relaxed_in": "r²SCAN", "starting_structure": "a calculated one from the Materials Project"}, "ground_state": {"method": "r²SCAN", "program": "our DFT code", "energy_above_hull_meV_per_atom": 18, "magnetic_order": "none"}, "notes_on_the_results": {"notes": ["Its formation energy is below zero at every Fermi level, so either the crystal takes up this defect in bulk, or a competing phase that would limit it isn't listed.", "Charges from +2 to −2 were calculated, in a supercell of 48 atoms whose images lie 9.5 Å apart. There, at one mean-value k-point, away from Γ, VASP relaxed 18 defect structures with PBEsol, and then, with r²SCAN, the best at each charge that the defect held. A relaxation stops, often at its first step in the second functional, once it is predicted to gain under 4 meV more in the first or 8 meV in the second, and that gain is counted. One that runs out of steps may have up to 50 meV left. The size correction (after Kumagai and Oba) uses a static permittivity of 8.8.", "Aligned by the mean electrostatic potential, HSE06's valence-band top lies 0.44 eV below r²SCAN's, and its conduction-band bottom 0.20 eV above r²SCAN's, whose gap is 2.30 eV with the supercell's settings. Unless it is said below, a deep level stays put while those edges move, so its depth changes by that edge's shift.", "The defect is neutral at every Fermi level, with no level in the gap. No positive state was found to be stable in the gap (though the crossing (+2/0) lies only 0.33 eV inside the valence band).", "At a charge of 0, it has 4 S at 2.35 Å, where Cd had 4 S at 2.51 Å.", "At a charge of +2 it or the atoms near it can rearrange, but the best such structure that was found misses being stable by 0.65 eV where it comes nearest: it has 4 S at 2.22 to 2.42 Å, where Cd had 4 S at 2.51 Å, and lies 0.4 Å off the site, and 2 S atoms have moved 1.0 Å off their sites, and two S have formed a bond of 2.14 Å.", "These energies put the crystal 18 meV per atom above its competing phases of other formulas, which is within the functional's error, so it is taken as level with them, which narrows the chemical potentials' range or fixes them.", "With the Fermi level at the valence-band top, the formation energy is 8.21 eV at a charge of −2. By these runs that charge is never stable, and in a larger cell the defect may not keep it."]}, "run_times": {"this_property": ["Our DFT code, r²SCAN single point (8 atoms, 54 k-points): 9 s on 4 vCPUs (Intel Xeon).", "Our DFT code, HSE06 single point with band energies (8 atoms, 54 k-points, bands at 1 k-point): 18 s on 16 vCPUs (AMD EPYC).", "Our DFT code, r²SCAN single point with band energies (8 atoms, 108 k-points, bands at 4 k-points): 9 s on 4 vCPUs (AMD EPYC).", "Our DFT code, r²SCAN DFPT Γ-point phonons, permittivity and Born charges with their ground state (8 atoms, 5×5×5 k-mesh, further k-points of its own for the field's response): 16 s on 16 vCPUs (AMD EPYC).", "pydefect, finite-size charge corrections, 16 runs: 2 to 3 s each on 4 vCPUs, summing to 33 s.", "Its runs, timed or not, include those on the perfect crystal, and any on an element, but not those behind its hull of competing phases."]}}